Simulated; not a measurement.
{"formula": "La4Ir2Pt", "space_group": "I-42d", "property": "Mössbauer parameters", "of": {"nucleus": "193Ir"}, "method": {"name": "r²SCAN", "program": "dft", "known_error": "These runs use's own PAW data, which differ from the ground state's."}, "notes": ["Spin–orbit coupling is left out, which can move the gradients at and beside Ir and Pt. In our tests it moved some heavy elements' by next to nothing, and Bi's in Bi₂Se₃ by over half."], "values": {"sites": {"Ir": {"isomer_shift_mm_per_s": 2.96, "quadrupole_splitting_mm_per_s": -4.8, "Vzz_1e21_V_per_m2": -30.8, "asymmetry": 0.25, "Vzz_axis": "at right angles to c"}}}, "structure": {"cell": {"a": 9.099, "c": 8.951}, "sites": [["La", "16e", 0.0579, 0.1907, 0.3234], ["Ir", "8d", 0.3695, 0.25, 0.125], ["Pt", "4a", 0, 0, 0]], "relaxed_in": "r²SCAN", "starting_structure": "a calculated one from the Alexandria database"}, "ground_state": {"method": "r²SCAN", "program": "dft", "energy_above_hull_meV_per_atom": 0, "magnetic_order": "none"}, "notes_on_the_results": {"notes": ["The parameters are for atoms at rest. Velocities are for the γ ray of 73 keV. The splitting has the sign of eQVzz, for the ground level's tabulated quadrupole moment Q of +751 mb (Stone, IAEA, INDC(NDS)-0833, 2021).", "By Löwdin's projections in the DFT code, Ir's d orbitals hold 8.17 electrons, and dxy + dx²−y² − (dxz + dyz)/2 − dz² is −0.07, with z along the axis of Vzz. These counts move charge from anions to cations, so they compare only between sites with like neighbours, and to about 0.03 electron. A positive imbalance makes Vzz more positive, but uneven p orbitals, which aren't counted, often outweigh it.", "The isomer shift is against Ir metal, from the density at the nucleus by a straight line that is fitted to the measured shifts of 7 sites. So few sites make the known error itself unsure, and five of them are complex ions, which we calculated in salts of our own choice.", "The remaining notes are on the crystal's structure and ground state.", "Spin–orbit coupling takes the ground state's density of states at the Fermi level from 0.17 to 0.22 per eV per atom."]}, "run_times": {"this_property": ["r²SCAN single point with electric field gradients (14 atoms, 8×8×8 k-mesh): 1.9 min on 4 vCPUs (Intel Xeon).", "r²SCAN single point with electric field gradients on a coarser k-mesh as a check (14 atoms, 256 k-points): 66 s on 4 vCPUs (Intel Xeon).", "r²SCAN single point (14 atoms, 256 k-points): 77 s on 4 vCPUs (AMD EPYC).", "Together these used 17 vCPU-minutes."]}}